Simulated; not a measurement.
{"material": "amorphous Ge₃₁Sb₁₁Te₅₈", "family": "selector and phase-change alloys", "design": {"base": "Te", "second": "Sb", "second_percent": 11, "third": "Ge", "third_percent": 31, "fourth": null, "fourth_percent": 0}, "nominal_atomic_percent": {"Ge": 31.0, "Sb": 11.0, "Te": 58.0}, "method": "One cell of this glass, which learned potentials quenched from the melt and DFT then relaxed. One cell's values scatter about the glass's. The melts were cooled under a load, which was chosen to bring six trial glasses near their measured densities. So fast a quench leaves more disorder than a real glass has, and the composition may really crystallise or unmix. VASP then calculated the cells in r²SCAN+rVV10 at one k-point, without spin. A cell counts as relaxed if no force is over 0.15 eV/Å. A learned potential proposes how the ions follow a strain or a field, and directions in which it slides are pinned. That can leave one cell's modulus a fifth too high. The moduli are Voigt's averages, an upper bound. Neighbours are counted within 0.4 Å of the sum of their covalent radii but not across four-membered rings, and their means are over the atoms. The mean bond length averages each kind of bond's median. The formation energy is from the elements' crystals and molecules, whose runs had their own cutoff and k-meshes, with no correction. The electrons' responses are plain r²SCAN's. The spectrum is of independent electrons on a finer mesh, with the empty bands raised by HSE06's shift. Tauc's line is fitted where α is 100,000 to 400,000 per cm. The index is at 1550 nm, from that spectrum alone. The index leaves out the defects' absorption, below the Tauc gap or under 0.25 eV in r²SCAN. A nearly gapless cell's index can be a fifth from the others'.", "check_against_measurements": {"summary": "Against measurements on chalcogenide films and glasses, this method's mean error, and its root-mean-square error in a change, were: density 3% low and 4% (32 cases, and 1 with no value); Young's modulus 14% low and 20% (32 cases); index 7% high and 11% (18 cases); dielectric constant κ 4% high and 24% (8 cases, and 2 with no value); Tauc gap 22% low and 29% (27 cases). Over amorphous materials of all sorts, they were 1% high and 2% for 50 bond lengths, and 1% high and 13% for 53 coordination numbers. Between like materials the Tauc gap did no better than predicting no change. There were too few cases to judge dielectric constant κ. No formation energy or thermal conductivity was compared.", "properties": {"density": {"bar": "met", "least_change_taken_as_resolved": "10%"}, "Young's modulus": {"bar": "missed, with an error in a change of 20%, against a bar of 13% and 44% for predicting no change", "least_change_taken_as_resolved": "22%"}, "refractive index": {"bar": "missed, with an error in a change of 11%, against a bar of 3.5% and 22% for predicting no change", "least_change_taken_as_resolved": "13%"}, "mean bond length": {"bar": "missed, with an error in a change of 2.7% among films, against a bar of 2% and 22% for predicting no change", "least_change_taken_as_resolved": "4%"}, "mean coordination number": {"bar": "missed, with an error in a change of 13% (15% among films), against a bar of 10% and 69% for predicting no change", "least_change_taken_as_resolved": "17%"}}, "failed": {"Tauc gap, between like materials": "an error in a change of 29%, against a bar of 9% and 24% for predicting no change"}}, "doubts": ["Its gap in r²SCAN is under 0.25 eV on the spectrum's finer mesh, and defect levels often inflate such a cell's ε∞, which here is 20.6."], "atoms_in_the_cell": {"Ge": 32, "Sb": 12, "Te": 60}, "density_g_per_cm3": 5.613, "youngs_modulus_gpa": 20.927, "mean_coordination": 2.865, "mean_bond_length_angstrom": 2.784, "formation_energy_ev_per_atom": 0.051, "refractive_index": 4.948, "tauc_gap_ev": 0.47, "bulk_modulus_gpa": 19.321, "shear_modulus_gpa": 7.93, "electronic_dielectric_constant": 20.636, "hse06_gap_between_levels_at_gamma_ev": 0.529, "failures": [], "structure_from_the_learned_potential": {"cubic_cell_side_angstrom": 14.805, "positions_angstrom": {"Ge": [[4.849, 0.224, 0.419], [11.789, 10.524, 5.029], [4.324, 5.638, 11.266], [8.201, 9.744, 13.11], [6.194, 14.628, 4.346], [11.462, 6.404, 9.76], [9.156, 1.717, 14.023], [0.185, 13.281, 11.211], [11.85, 3.901, 6.577], [11.539, 1.668, 1.784], [13.23, 5.885, 3.254], [1.901, 11.141, 14.665], [8.751, 13.304, 0.889], [6.615, 1.627, 13.886], [8.281, 8.137, 9.3], [5.61, 0.195, 7.904], [3.005, 0.007, 13.327], [8.75, 5.868, 5.588], [7.59, 10.384, 6.488], [0.311, 5.475, 7.125], [4.509, 9.072, 8.153], [3.064, 14.074, 5.377], [6.84, 11.761, 12.685], [7.935, 5.309, 11.698], [3.104, 2.615, 9.245], [14.249, 13.905, 0.305], [11.663, 4.243, 12.912], [5.064, 11.256, 6.116], [0.249, 5.367, 9.823], [6.244, 1.758, 11.388], [9.65, 8.584, 11.412], [0.282, 12.642, 7.241]], "Sb": [[9.109, 8.606, 1.762], [5.781, 3.832, 2.54], [0.828, 11.573, 3.659], [5.433, 8.024, 4.093], [11.184, 11.949, 9.015], [13.081, 9.711, 1.194], [12.98, 9.664, 9.144], [2.097, 8.648, 11.424], [14.464, 3.741, 14.491], [1.897, 4.658, 4.038], [13.013, 0.852, 8.699], [8.907, 1.971, 5.254]], "Te": [[9.901, 3.568, 0.987], [3.816, 6.15, 2.52], [3.96, 0.582, 10.886], [6.264, 4.158, 14.463], [0.446, 7.039, 4.701], [0.606, 10.977, 9.592], [9.836, 2.66, 11.714], [10.23, 9.538, 7.214], [3.145, 9.384, 5.767], [6.372, 7.646, 11.183], [7.709, 0.06, 9.983], [5.789, 3.73, 9.677], [4.439, 1.5, 5.478], [2.578, 3.571, 14.697], [4.242, 9.481, 14.66], [14.257, 10.109, 6.005], [12.211, 14.051, 10.893], [0.464, 0.694, 13.085], [10.243, 2.261, 7.832], [9.509, 12.732, 3.468], [7.389, 1.087, 2.421], [12.154, 6.423, 7.159], [4.597, 12.54, 3.732], [6.545, 7.792, 6.842], [11.676, 10.188, 11.668], [12.759, 4.044, 10.321], [0.603, 14.471, 4.874], [14.06, 2.258, 2.046], [3.68, 12.934, 7.726], [7.735, 10.417, 3.424], [1.932, 13.34, 1.39], [12.467, 13.446, 6.885], [14.416, 7.338, 11.441], [7.614, 13.897, 6.422], [7.717, 11.054, 9.237], [1.883, 3.9, 11.313], [5.293, 11.471, 10.627], [7.73, 6.347, 3.098], [11.124, 14.74, 14.671], [11.327, 0.404, 4.028], [11.673, 8.197, 3.51], [9.964, 10.969, 14.711], [0.975, 0.149, 9.06], [13.012, 12.128, 2.714], [6.896, 8.117, 14.679], [5.826, 12.408, 0.197], [14.129, 6.349, 0.743], [14.278, 3.032, 6.306], [3.011, 4.785, 6.622], [6.808, 3.969, 5.886], [3.293, 2.194, 2.216], [10.59, 4.15, 4.298], [14.221, 11.475, 13.678], [2.949, 7.163, 13.733], [8.763, 13.458, 12.186], [2.784, 12.373, 12.349], [3.013, 7.008, 9.191], [10.039, 6.543, 13.128], [9.043, 5.452, 9.176], [0.95, 9.153, 1.981]]}}, "structure_relaxed_by_dft": {"cubic_cell_side_angstrom": 15.014, "positions_angstrom": {"Ge": [[4.924, 0.152, 0.303], [12.11, 10.848, 4.984], [4.276, 5.933, 11.496], [8.374, 9.972, 13.296], [6.278, 14.833, 4.423], [11.745, 6.553, 9.902], [9.182, 1.772, 14.198], [0.321, 13.467, 11.388], [12.104, 3.976, 6.673], [11.598, 1.591, 1.807], [13.236, 6.102, 3.717], [2.019, 11.302, 14.71], [8.823, 13.403, 1.025], [6.658, 1.579, 14.005], [8.756, 8.373, 9.542], [5.612, 0.035, 7.999], [3.084, 15.012, 13.428], [8.856, 5.816, 5.6], [7.688, 10.157, 6.564], [0.383, 5.664, 7.281], [4.505, 9.238, 8.143], [3.084, 14.225, 5.454], [6.955, 11.939, 12.707], [8.045, 5.444, 11.739], [3.076, 2.82, 9.604], [14.498, 14.091, 0.181], [11.854, 4.297, 13.154], [5.268, 11.552, 6.086], [0.326, 5.493, 10.13], [6.262, 1.793, 11.52], [9.928, 8.763, 11.718], [0.193, 12.886, 7.223]], "Sb": [[9.156, 8.653, 1.774], [5.837, 3.758, 2.601], [0.868, 11.613, 3.532], [5.492, 8.149, 4.176], [11.417, 12.308, 9.224], [13.333, 9.776, 1.04], [13.173, 9.999, 9.245], [1.994, 8.929, 11.54], [14.686, 3.785, 14.952], [1.919, 4.735, 4.146], [13.352, 0.958, 8.866], [9.114, 1.957, 5.427]], "Te": [[9.919, 3.507, 1.035], [3.893, 6.238, 2.659], [3.983, 0.615, 10.963], [6.23, 4.081, 14.678], [0.502, 7.139, 4.836], [0.689, 11.161, 9.68], [10.112, 2.657, 11.962], [10.23, 9.423, 7.392], [3.239, 9.636, 5.716], [6.565, 7.692, 11.138], [7.815, 0.157, 10.076], [5.816, 3.867, 9.963], [4.529, 1.432, 5.649], [2.543, 3.783, 0.307], [4.318, 9.554, 14.703], [14.546, 10.396, 6.088], [12.457, 14.286, 11.047], [0.538, 0.783, 13.297], [10.459, 2.396, 7.973], [9.76, 12.868, 3.556], [7.545, 1.135, 2.585], [12.303, 6.511, 7.24], [4.643, 12.831, 3.688], [6.366, 7.598, 6.905], [11.891, 10.464, 11.819], [12.982, 4.196, 10.604], [0.615, 14.538, 4.871], [14.165, 2.053, 2.089], [3.636, 13.028, 7.771], [7.891, 10.567, 3.436], [1.906, 13.47, 1.326], [12.615, 13.815, 6.999], [14.573, 7.552, 11.668], [7.616, 13.897, 6.481], [7.898, 11.092, 9.243], [2.047, 4.124, 11.781], [5.465, 11.425, 10.602], [7.794, 6.401, 3.15], [10.972, 14.879, 14.909], [11.537, 0.315, 4.077], [11.874, 8.497, 3.52], [10.094, 11.106, 14.994], [1.039, 0.203, 9.191], [13.195, 12.184, 2.718], [7.049, 8.217, 14.755], [5.786, 12.609, 14.95], [13.628, 6.189, 1.035], [14.564, 3.159, 6.472], [3.06, 4.793, 6.688], [6.95, 3.87, 5.949], [3.335, 2.198, 2.493], [10.824, 4.122, 4.378], [14.51, 11.595, 13.783], [2.903, 7.279, 13.852], [8.859, 13.677, 12.153], [2.88, 12.589, 12.421], [2.948, 7.291, 9.358], [10.195, 6.63, 13.286], [9.252, 5.68, 9.284], [0.937, 9.241, 1.837]]}}, "run_times": ["melt and quench on a learned NEP in LAMMPS, and an anneal on PET-MAD-S 1.6, 6 runs (96 to 104 atoms): 940 to 1,360 s each on 4 vCPUs (AMD EPYC).", "r²SCAN+rVV10 relaxation in VASP, 6 runs (96 to 104 atoms): 573 to 1,409 s each on 16 vCPUs (AMD EPYC, Intel Xeon).", "r²SCAN response to a field in VASP, with no result, 3 runs: 68 to 140 s each on 16 vCPUs (AMD EPYC).", "r²SCAN+rVV10 elastic constants in VASP, 6 runs (96 to 104 atoms): 763 to 1,291 s each on 16 vCPUs (AMD EPYC, Intel Xeon).", "HSE06 levels in VASP, 4 runs (96 to 104 atoms): 227 to 342 s each on 16 vCPUs (AMD EPYC, Intel Xeon).", "r²SCAN optical spectrum in VASP, 4 runs (96 to 104 atoms): 441 to 1,061 s each on 16 vCPUs (AMD EPYC).", "r²SCAN response to a field in VASP (104 atoms): 5,104 s on 16 vCPUs (AMD EPYC).", "r²SCAN+rVV10 force constants in VASP (104 atoms): 682 s on 16 vCPUs (AMD EPYC)."]}